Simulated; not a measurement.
{"formula": "Cs2Rb4ZnFeO5", "space_group": "Cm", "property": "altermagnetism and spin splitting", "method": {"name": "r²SCAN+U (U = 2.5 eV on Fe)", "program": "dft", "known_error": "Its classing of a given order agreed with a second analysis for all 137 antiferromagnets in our tests, so it is as sure as the calculated order and structure."}, "notes": ["In the calculated order, spins are opposed in half of the Fe–Fe pairs at 6.97 Å and in all at 7.03 Å. The real crystal's pattern can be another.", "The remaining notes are on the crystal's structure and ground state.", "In our tests on oxides, the gap in r²SCAN with a U missed measured ones by 0.5 eV on average, and was about as often too wide as too narrow.", "r²SCAN+U can choose the wrong magnetic order, or give one to a crystal that really has none."], "structure": {"cell": {"a": 7.142, "b": 11.977, "c": 7.031, "beta": 91.63}, "sites": [["Cs", "2a", 0, 0, 0], ["Cs", "2a", 0.3244, 0, 0.6055], ["Rb", "4b", 0.1532, 0.2643, 0.3022], ["Rb", "4b", 0.1616, 0.281, 0.8051], ["Zn", "2a", 0.4598, 0, 0.1139], ["Fe", "2a", 0.8576, 0, 0.493], ["O", "2a", 0.6631, 0, 0.3016], ["O", "4b", 0.3644, 0.1382, 0.0343], ["O", "4b", 0.4568, 0.3639, 0.5777]], "relaxed_in": "r²SCAN+U (U = 2.5 eV on Fe)", "starting_structure": "a calculated one from the Open Quantum Materials Database"}, "values": {"is_altermagnet": false, "largest_spin_moment_within_a_sphere_μB": 3.23}, "ground_state": {"method": "r²SCAN+U", "program": "dft", "energy_above_hull_meV_per_atom": 0, "magnetic_order": "antiferromagnetic"}, "notes_on_the_results": {"notes": ["It isn't an altermagnet, since a translation takes one spin's atoms to the other's, which makes the two spins' bands the same at every k-point. None of the orders that were searched is one."]}}